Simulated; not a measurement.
{"formula": "Hg3Se2Cl2", "space_group": "I2_13", "property": "point defect", "of": {"defect": "Se vacancy"}, "method": {"name": "DD-RSH-CAM supercell at one k-point, with the atoms held where r²SCAN+rVV10 left them after a search in PBEsol, and corrected for its size", "program": "VASP 6.6.1, with our DFT code for the band gap and the permittivities, and pydefect 0.10.1 for the correction", "known_error": "Seven anion vacancies' levels were 0.2 eV from measured ones on average."}, "notes": ["Charges from +2 to −2 were calculated, in a supercell of 56 atoms whose images lie 12.8 Å apart. There, at one mean-value k-point, away from Γ, VASP relaxed 14 defect structures with PBEsol, and then, with r²SCAN+rVV10, the best at each charge that the defect held. A relaxation stops, often at its first step in the second functional, once it is predicted to gain under 4 meV more in the first or 8 meV in the second, and that gain is counted. One that runs out of steps may have up to 50 meV left. The size correction (after Kumagai and Oba) uses a static permittivity of 14.2.", "VASP then ran DD-RSH-CAM on six of the defect's structures and on the perfect cell, with the atoms held. Those are the states that were stable in r²SCAN or might become so, and the hybrid hasn't tested any other charge. The valence-band top is the perfect cell's highest level, moved by r²SCAN's step from its k-point to the true top, and the gap of 3.5 eV is DD-RSH-CAM's by our DFT code. These values leave out spin–orbit coupling, which narrows the ground state's gap by 0.02 eV. DD-RSH-CAM's share of exact exchange falls from 100% at short range to 18% at long range, which is the inverse of the crystal's electronic permittivity, and is half way between at 0.4 Å.", "The remaining notes are on the crystal's structure and ground state.", "The gap in r²SCAN+rVV10 is typically 20 to 30% too narrow, by our tests."], "caution": "Some of these results are doubtful; see the notes after them.", "values": {"host_band_gap_eV": 3.54, "stable_charges": [2, 0, -2], "further_charges_may_be_stable": true, "transition_levels": [{"charges": "+2/0", "above_valence_band_eV": 2.18, "below_conduction_band_eV": 1.36}, {"charges": "0/-2", "above_valence_band_eV": 3.13, "below_conduction_band_eV": 0.41}]}, "structure": {"cell": {"a": 9.058}, "sites": [["Hg", "12b", 0.3084, 0, 0.25], ["Se", "8a", 0.2768, 0.2768, 0.2768], ["Cl", "8a", 0.0189, 0.0189, 0.0189]], "relaxed_in": "r²SCAN+rVV10", "starting_structure": "a measured one from the Crystallography Open Database"}, "ground_state": {"method": "r²SCAN+rVV10", "program": "our DFT code", "energy_above_hull_meV_per_atom": 0, "magnetic_order": "none"}, "notes_on_the_results": {"notes": ["As the Fermi level rises through the gap, the defect's charge goes from +2 to 0, then −2. (+2/0) lies 2.18 eV above the valence-band top and 1.36 eV below the conduction-band bottom. It takes more than one electron at once (negative U), and there the charge +1 lies 0.90 eV higher. (0/−2) lies 3.13 eV above the valence-band top and 0.41 eV below the conduction-band bottom. It takes more than one electron at once, but there the charge −1 lies 0.09 eV higher, so near that a negative U isn't shown.", "Counting from the valence-band top, the study from r²SCAN+rVV10's energies, in HSE06's gap of 2.9 eV, has (+2/0) at 1.52 eV; (0/−2) at 2.51 eV. That puts (+2/0) 1.37 eV and (0/−2) 0.38 eV below HSE06's conduction-band bottom.", "At a charge of +2, one Cl atom nearby moves 3.5 Å, into the empty site, and then has 3 Hg at 2.64 to 2.67 Å. At a charge of 0, its 3 nearest Hg (at first 2.54 Å away) move about 0.35 Å inwards. At a charge of −2, its 3 nearest Hg (at first 2.54 Å away) move by 0.2 to 0.8 Å inwards.", "At a charge of +2 it has in effect become Cl on Se's site beside a vacancy of Cl. No barrier to that change was calculated, so a plain vacancy may persist, with other levels. Only the nearest neighbours are listed, so longer bonds may be left out."]}, "run_times": {"this_property": ["Our DFT code, r²SCAN DFPT permittivity and Born charges with their ground state (14 atoms, 4×4×4 k-mesh, further k-points of its own for the field's response): 21 s on 16 vCPUs (AMD EPYC).", "Our DFT code, RPA@r²SCAN dielectric matrix at one q-point with its ground state (14 atoms, 1 k-point, 1,550 empty bands, 150 eV screening cutoff): 18 s on 16 vCPUs (AMD EPYC).", "Our DFT code, DD-RSH-CAM single point (14 atoms, 3×3×3 k-mesh): 36 s on 16 vCPUs (Intel Xeon).", "Our DFT code, DD-RSH-CAM's screened stand-in single point with band energies (14 atoms, 3×3×3 k-mesh, bands at 1 k-point): 73 s on 16 vCPUs (Intel Xeon).", "Our DFT code, r²SCAN single point, 2 runs (14 atoms): 10 s (3×3×3 k-mesh) and 23 s (5×5×5 k-mesh) on 4 vCPUs (Intel Xeon).", "Our DFT code, r²SCAN single point with band energies, 2 runs (14 atoms, 3×3×3 k-mesh): 20 s (bands at 9 k-points) and 23 s (bands at 22 k-points) on 4 vCPUs (Intel Xeon).", "Our DFT code, HSE06 single point with band energies (14 atoms, 3×3×3 k-mesh, bands at 1 k-point): 30 s on 16 vCPUs (AMD EPYC).", "Our DFT code, r²SCAN single point with band energies (14 atoms, 4×4×4 k-mesh, bands at 4 k-points): 19 s on 4 vCPUs (Intel Xeon).", "Our DFT code, r²SCAN DFPT Γ-point phonons, permittivity and Born charges with their ground state (14 atoms, 4×4×4 k-mesh, further k-points of its own for the field's response): 45 s on 16 vCPUs (AMD EPYC).", "pydefect, finite-size charge corrections, 23 runs: 2 to 3 s each on 4 vCPUs, summing to 51 s.", "Its runs, timed or not, include those on the perfect crystal, and the semilocal search for the defect's structures."]}}